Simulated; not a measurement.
{"formula": "NiVAsO6", "space_group": "P-31c", "property": "band gap and magnetic moments under pressure", "method": {"name": "r²SCAN+U (U = 2.4 eV on Ni and 1 eV on V), from cells of slightly less and more volume with the shape and atoms relaxed, at 0 K", "program": "dft", "known_error": "In our tests of r²SCAN on nine mostly stiff crystals without moments, the gap's dE/d ln V was on average 1.0 eV from the measured one and its dE/dP 7 meV per GPa, though a soft crystal's error per GPa can be many times that, and those tests say nothing of a magnet's slopes."}, "notes": ["The remaining notes are on the crystal's structure and ground state.", "In our tests on oxides of divalent Mn or Ni, the gap in r²SCAN with a U was mostly too narrow, by up to 1.8 eV.", "r²SCAN+U can choose the wrong magnetic order, or give one to a crystal that really has none."], "caution": "Some of these results are doubtful; see the notes after them.", "structure": {"cell": {"a": 4.83, "c": 8.784}, "sites": [["Ni", "2b", 0, 0, 0], ["V", "2c", "1/3", "2/3", 0.25], ["As", "2d", "2/3", "1/3", 0.25], ["O", "12i", 0.007, 0.3633, 0.6356]], "relaxed_in": "r²SCAN+U (U = 2.4 eV on Ni and 1 eV on V)", "starting_structure": "a calculated one from the Alexandria database"}, "values": {"gap_slope_with_pressure_meV_per_GPa": -7.3, "gap_slope_with_log_volume_eV": 1.14, "least_direct_gap_slope_with_log_volume_eV": 0.77, "log_moment_slope_with_log_volume": 0.05, "hydrostatic_bulk_modulus_GPa": 157}, "ground_state": {"method": "r²SCAN+U", "program": "dft", "energy_above_hull_meV_per_atom": 76, "band_gap_eV": 1.58, "magnetic_order": "antiferromagnetic"}, "notes_on_the_results": {"notes": ["With 2% less and more volume (steps of 0.02 in ln V), and the shape and atoms relaxed, in the same magnetic order, the pressure changes by +3.31 and −2.97 GPa, which is a bulk modulus of 157 GPa. Each 1% of volume changes a by 0.21% and c by 0.58%.", "The r²SCAN+U gap changes by −25 meV when squeezed and by +21 meV when stretched, so dE/d ln V is 1.14 eV and dE/dP is −7.3 meV per GPa.", "The least direct gap changes by −15 meV when squeezed and by +15 meV when stretched, so its dE/d ln V is 0.77 eV and its dE/dP is −4.9 meV per GPa.", "The integral of the spin density's size, which is 0.22 μB per atom, changes by −0.10% when squeezed and by +0.09% when stretched, so d ln m/d ln V is 0.05.", "A slope of under 1 eV in the volume is within the method's error, so even its sign is unsure."]}, "run_times": {"this_property": ["r²SCAN+U relaxation in a fixed cell, 5 runs (18 atoms, 320 k-points, spin-polarised): from 16 s (2 steps) to 35 s (3 steps) on 16 vCPUs (AMD EPYC), summing to 2.1 min.", "r²SCAN+U single point with band energies, 3 runs (18 atoms, 320 k-points, bands at 30 k-points, spin-polarised): 13 to 17 s each on 16 vCPUs (AMD EPYC), summing to 45 s.", "Together these used 46 vCPU-minutes."]}}